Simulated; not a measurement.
{"material": "amorphous SiO₂/largely crystalline HfO₂ with an oxide layer of 50% Dy and 50% Gd, at 3.6×10¹⁴ cations/cm²", "family": "thinner and thicker dipole layers between amorphous silica and largely crystalline hafnia", "design": {"dopant": "Dy", "codopant": "Gd", "share": 50, "cations": 4}, "added_cations_1e14_per_cm2": {"Dy": 1.81, "Gd": 1.81}, "method": "Learned potentials made this structure. NEP89 quenched the two films, and PET-MAD relaxed them, and then, with every mass set to 25 u, melted the middle of the stack at 5000 K, held it at 3200 K for 4.5 ps, cooled it to 1400 K in 9 ps and then to 100 K, and relaxed it. r²SCAN in VASP at 420 eV (PAW, Γ point, dipole correction) then relaxed it for up to 12 steps, towards 0.12 eV/Å. Atoms tagged 0 stayed where the potentials put them, and those tagged 2 moved as one body. A threshold shift is the vacuum step of a blank, which is the same stack with a layer of HfO₂, less this stack's. The learned potential is poor for open 4f shells, so it melted Y in place of Dy, and only the DFT relaxation tells the two apart. There Dy is trivalent, with its 4f electrons held in the core, so their levels are left out of the gap. The learned potential is poor for open 4f shells, so it melted Y in place of Gd, and only the DFT relaxation tells the two apart. There Gd is trivalent, with its 4f electrons held in the core, so their levels are left out of the gap. Our DFT code has no PAW file of Eu, Gd or Yb with 4f in the core, so VASP calculated these cells. The undoped ones are our DFT code's. The blank's layer has as many cations as this one. What HSE06 adds to the blank is taken from a blank with eight. No cell was tested for whether bonds still join the silica to the hafnia.", "check_against_measurements": "At this dose the method failed its check. With La, Al and Y, mean shifts from the blank were 0.165 V off, where predicting no shift gives 0.166, though the three came out in the measured order. From the stack with no layer, which wasn't the check's zero, they were 0.05 V off. The measured values were interpolated or scaled from other doses, and the other elements and quantities are unchecked at this one. Measured with Dy alone, in other stacks: about −0.25 V from a 1 nm cap, of which an unknown share reached the interface (Van Elshocht et al., Journal of Vacuum Science and Technology B 27, 209, 2009). Measured with Gd alone, in other stacks: about −0.35 V from a cap of unknown dose, though +0.11 V without the gate's silicon overlayer (Caraveo-Frescas et al., Applied Physics Letters, 2012).", "limits": "There is no silicon channel, gate metal or fixed charge, and the layer was put at the interface by hand. The potentials have no explicit long-range electrostatics. PET-MAD's energies favour large dipoles more than r²SCAN's do, so it probably exaggerates differences between layers. The slab's free faces can set its gap. The melt's height is fixed by an assumed volume for each oxide, which the added thickness mostly repeats.", "note": "This is one small glass. Its step scatters from glass to glass by 0.6 to 1.2 V, depending on the layer, so only the mean of many is a prediction. A state's shares are of its weight inside VASP's PAW spheres, and another division would give other shares.", "caution": "Some of these results are doubtful; see the notes after them.", "zero_of_the_shifts": "The blank only adds HfO₂ to HfO₂, which should shift nothing, yet its vacuum step lies 0.21 ± 0.05 V from that of the stack with no layer, for an unknown cause. So the zero of these shifts is unsure by about that much, and those from the blank were mostly more negative than the measured ones.", "threshold_shift_of_all_cells_V": {"mean": -0.305, "standard_error": 0.072, "cells": 127, "mean_from_the_stack_with_no_layer": -0.09}, "r2SCAN": {"vacuum_step_hafnia_less_silica_eV": 1.557, "slab_gap_eV": 1.934, "highest_filled_state_shares": {"O": 0.92, "Si": 0.0, "Hf": 0.08, "Gd": 0.0, "Dy": 0.0}, "lowest_empty_state_shares": {"O": 0.2, "Si": 0.12, "Hf": 0.0, "Gd": 0.0, "Dy": 0.68}, "threshold_shift_V": -2.979, "largest_force_left_eV_per_angstrom": 0.117, "dopants": {"Dy": {"effective_coordination_number": 3.95, "oxygen_bond_angstrom": 2.2, "share_of_its_oxygens_on_Si": 0.62, "share_of_its_oxygens_on_Hf": 0.38}, "Gd": {"effective_coordination_number": 4.26, "oxygen_bond_angstrom": 2.259, "share_of_its_oxygens_on_Si": 0.5, "share_of_its_oxygens_on_Hf": 0.6}}, "Si_O_Si_bridges": 43, "oxygens_on_one_Si": 10, "O_O_bonds": 0}, "HSE06_on_that_structure": {"slab_gap_eV": 2.918}, "structure_from_the_learned_potentials": {"cell_angstrom": [10.5, 10.5, 28.0], "elements": "O Si Si Si O O O Si O O O O O O O Si O O Si Si O O Si O O Si O O Si O Si O Si O Si O O O Si O O O O O Si Si O O O Si O O O O Si O O Si O O O O O Si O Si O Si Si Si O O O O Hf O O O Hf Hf O Hf O Hf Hf O O Hf O O O O Hf O O O O Hf Hf O O O Hf O O Hf O O O O Hf O Hf Hf O O Hf Hf Hf O O O O O O O O O Hf O O Hf Hf Hf Hf O O O O Hf O O O O O O Gd O Dy O O O Dy Gd", "tags": "0001010110010101001110110111000101111000000100001001010101111010110001011212121111122222121211121222222211212221121212112122121111212212112221111111111111", "positions_angstrom": [[7.743, 0.365, 5.616], [9.655, 6.299, 8.234], [7.18, 1.645, 6.491], [9.5, 5.748, 11.156], [1.966, 5.513, 5.818], [2.615, 4.163, 9.635], [10.245, 7.582, 7.45], [2.85, 9.227, 10.325], [1.066, 2.564, 11.002], [6.762, 8.245, 5.421], [7.498, 1.3, 8.069], [1.823, 9.633, 11.506], [8.402, 5.485, 7.584], [5.782, 8.066, 11.306], [0.429, 5.288, 8.156], [9.128, 7.883, 13.472], [3.124, 0.401, 6.842], [3.268, 7.054, 7.58], [0.444, 10.21, 12.187], [1.725, 4.056, 10.952], [9.338, 2.442, 9.542], [9.973, 4.476, 5.864], [4.633, 6.952, 11.068], [4.61, 5.873, 12.287], [5.882, 6.712, 7.409], [4.584, 4.186, 12.311], [7.714, 8.566, 13.976], [6.966, 10.232, 10.211], [1.796, 0.036, 7.712], [5.55, 1.588, 6.291], [4.544, 6.226, 8.167], [6.181, 10.318, 12.592], [3.195, 3.532, 8.259], [9.386, 6.631, 9.779], [0.706, 6.292, 15.174], [6.121, 5.964, 16.567], [2.004, 7.282, 14.95], [1.057, 1.199, 8.607], [6.973, 10.341, 8.618], [4.412, 6.795, 5.282], [4.245, 4.676, 7.784], [9.366, 8.758, 5.43], [4.045, 2.17, 8.367], [5.467, 3.514, 11.159], [7.913, 9.271, 6.01], [8.308, 4.665, 6.187], [7.144, 5.593, 5.383], [2.264, 9.379, 8.758], [4.246, 10.062, 10.628], [2.872, 6.86, 6.002], [5.365, 10.351, 8.26], [4.971, 6.178, 9.706], [7.734, 9.245, 7.659], [3.217, 7.682, 10.723], [6.051, 6.814, 5.797], [8.437, 4.56, 11.126], [7.751, 3.126, 6.161], [6.379, 9.58, 14.065], [9.873, 7.113, 14.698], [0.802, 0.641, 13.44], [0.576, 5.169, 11.266], [1.903, 3.441, 7.247], [9.019, 6.722, 12.345], [0.908, 4.65, 6.724], [2.859, 3.96, 12.174], [5.733, 9.685, 11.196], [0.64, 10.018, 6.741], [0.274, 8.526, 6.25], [4.538, 0.976, 7.409], [0.144, 1.646, 9.927], [1.712, 7.989, 5.612], [6.479, 0.393, 15.059], [8.714, 4.051, 18.885], [2.184, 5.81, 20.897], [7.182, 4.14, 17.446], [10.158, 2.315, 20.69], [1.227, 9.421, 17.153], [2.185, 9.311, 20.9], [4.8, 2.216, 18.635], [1.854, 4.084, 16.914], [3.38, 7.787, 19.024], [9.864, 5.816, 18.61], [0.765, 0.626, 19.09], [3.651, 9.309, 22.297], [6.315, 0.566, 21.195], [7.43, 2.317, 20.898], [4.903, 5.815, 20.713], [6.315, 7.564, 21.196], [10.211, 0.403, 10.903], [4.946, 0.563, 22.67], [3.125, 5.651, 16.94], [7.761, 4.066, 22.714], [10.035, 9.307, 18.516], [6.02, 3.867, 19.017], [5.642, 2.598, 16.766], [7.428, 9.316, 20.9], [10.048, 9.009, 12.778], [3.651, 2.309, 22.297], [8.908, 2.314, 22.278], [10.2, 7.565, 22.645], [7.76, 0.567, 22.713], [10.156, 5.814, 20.69], [3.65, 5.809, 22.295], [4.902, 9.315, 20.714], [0.764, 7.529, 19.024], [2.098, 0.842, 17.58], [2.503, 7.559, 22.714], [8.838, 0.521, 18.648], [2.503, 4.06, 22.713], [4.946, 7.561, 22.67], [1.071, 0.56, 21.178], [0.589, 6.113, 16.852], [2.216, 7.479, 17.531], [1.071, 4.059, 21.175], [3.769, 8.37, 16.564], [2.502, 0.559, 22.718], [4.624, 2.038, 15.023], [8.908, 5.813, 22.278], [9.783, 2.334, 18.52], [0.786, 4.194, 18.783], [10.201, 4.061, 22.646], [8.831, 7.616, 18.854], [10.198, 0.564, 22.646], [4.946, 4.063, 22.671], [6.188, 7.68, 19.058], [4.904, 2.316, 20.714], [6.165, 0.621, 18.84], [6.154, 9.197, 17.038], [4.744, 9.107, 18.563], [3.634, 0.385, 18.786], [2.186, 2.308, 20.899], [7.353, 7.553, 17.46], [1.07, 7.56, 21.175], [8.907, 9.314, 22.278], [7.379, 0.381, 17.159], [7.43, 5.815, 20.898], [0.956, 4.716, 14.828], [5.036, 8.646, 14.248], [7.761, 7.564, 22.712], [6.315, 4.065, 21.196], [10.156, 9.314, 20.69], [0.64, 2.243, 16.934], [3.51, 0.583, 16.114], [8.649, 9.241, 16.927], [2.951, 3.118, 15.428], [8.213, 2.379, 17.037], [1.783, 2.544, 13.716], [2.992, 2.771, 18.024], [7.403, 3.105, 10.194], [3.507, 1.134, 13.629], [4.988, 3.713, 13.796], [8.449, 5.76, 17.145], [3.024, 9.557, 14.724], [4.462, 6.553, 15.435]]}, "structure_after_r2SCAN": {"cell_angstrom": [10.5, 10.5, 28.0], "elements": "O Si Si Si O O O Si O O O O O O O Si O O Si Si O O Si O O Si O O Si O Si O Si O Si O O O Si O O O O O Si Si O O O Si O O O O Si O O Si O O O O O Si O Si O Si Si Si O O O O Hf O O O Hf Hf O Hf O Hf Hf O O Hf O O O O Hf O O O O Hf Hf O O O Hf O O Hf O O O O Hf O Hf Hf O O Hf Hf Hf O O O O O O O O O Hf O O Hf Hf Hf Hf O O O O Hf O O O O O O Gd O Dy O O O Dy Gd", "tags": "0001010110010101001110110111000101111000000100001001010101111010110001011212121111122222121211121222222211212221121212112122121111212212112221111111111111", "positions_angstrom": [[7.743, 0.365, 5.616], [9.655, 6.299, 8.234], [7.18, 1.645, 6.491], [9.49, 5.737, 11.171], [1.966, 5.513, 5.818], [2.6, 4.183, 9.613], [10.245, 7.582, 7.45], [2.85, 9.23, 10.322], [1.058, 2.61, 10.974], [6.762, 8.245, 5.421], [7.498, 1.3, 8.069], [1.792, 9.638, 11.449], [8.402, 5.485, 7.584], [5.802, 8.084, 11.274], [0.429, 5.288, 8.156], [9.105, 7.921, 13.404], [3.124, 0.401, 6.842], [3.268, 7.054, 7.58], [0.432, 10.217, 12.159], [1.736, 4.092, 10.958], [9.353, 2.476, 9.452], [9.973, 4.476, 5.864], [4.646, 6.974, 11.06], [4.641, 5.888, 12.258], [5.882, 6.712, 7.409], [4.606, 4.195, 12.216], [7.702, 8.608, 13.929], [6.986, 10.216, 10.189], [1.796, 0.036, 7.712], [5.55, 1.588, 6.291], [4.544, 6.226, 8.167], [6.256, 10.408, 12.503], [3.195, 3.532, 8.259], [9.367, 6.602, 9.774], [0.807, 6.394, 15.014], [6.287, 6.102, 16.318], [2.067, 7.407, 14.725], [1.057, 1.199, 8.607], [6.973, 10.341, 8.618], [4.412, 6.795, 5.282], [4.245, 4.676, 7.784], [9.366, 8.758, 5.43], [4.045, 2.17, 8.367], [5.43, 3.563, 10.99], [7.913, 9.271, 6.01], [8.308, 4.665, 6.187], [7.144, 5.593, 5.383], [2.264, 9.379, 8.758], [4.25, 10.066, 10.61], [2.872, 6.86, 6.002], [5.365, 10.351, 8.26], [4.972, 6.213, 9.69], [7.734, 9.245, 7.659], [3.224, 7.692, 10.723], [6.051, 6.814, 5.797], [8.479, 4.497, 11.153], [7.751, 3.126, 6.161], [6.402, 9.676, 13.993], [9.941, 7.197, 14.583], [0.873, 0.541, 13.456], [0.579, 5.203, 11.265], [1.903, 3.441, 7.247], [8.944, 6.716, 12.321], [0.908, 4.65, 6.724], [2.891, 3.995, 12.144], [5.741, 9.7, 11.178], [0.64, 10.018, 6.741], [0.274, 8.526, 6.25], [4.538, 0.976, 7.409], [0.146, 1.694, 9.912], [1.712, 7.989, 5.612], [6.552, 0.547, 14.886], [8.878, 4.184, 18.612], [2.331, 5.97, 20.635], [7.353, 4.275, 17.203], [10.304, 2.475, 20.428], [1.405, 9.574, 16.907], [2.332, 9.471, 20.638], [4.981, 2.357, 18.415], [2.041, 4.223, 16.776], [3.535, 7.948, 18.821], [9.995, 5.973, 18.386], [0.897, 0.788, 18.831], [3.798, 9.469, 22.035], [6.462, 0.726, 20.933], [7.578, 2.477, 20.636], [5.05, 5.975, 20.451], [6.462, 7.724, 20.934], [10.199, 0.484, 10.91], [5.093, 0.723, 22.408], [3.268, 5.811, 16.747], [7.908, 4.226, 22.452], [10.186, 9.459, 18.269], [6.19, 4.008, 18.752], [5.802, 2.674, 16.547], [7.575, 9.476, 20.638], [9.956, 9.026, 12.6], [3.798, 2.469, 22.035], [9.055, 2.474, 22.016], [10.347, 7.725, 22.383], [7.906, 0.727, 22.451], [10.303, 5.974, 20.428], [3.797, 5.969, 22.033], [5.05, 9.475, 20.452], [0.901, 7.701, 18.782], [2.268, 0.994, 17.398], [2.65, 7.719, 22.451], [8.997, 0.683, 18.4], [2.65, 4.22, 22.451], [5.093, 7.721, 22.408], [1.218, 0.72, 20.916], [0.743, 6.24, 16.68], [2.376, 7.618, 17.355], [1.218, 4.219, 20.913], [3.885, 8.507, 16.359], [2.649, 0.719, 22.456], [4.745, 2.097, 14.843], [9.055, 5.973, 22.016], [9.947, 2.485, 18.265], [0.93, 4.316, 18.558], [10.348, 4.221, 22.384], [8.991, 7.775, 18.584], [10.345, 0.724, 22.384], [5.093, 4.223, 22.409], [6.345, 7.837, 18.795], [5.051, 2.476, 20.452], [6.332, 0.763, 18.618], [6.306, 9.34, 16.774], [4.903, 9.238, 18.328], [3.82, 0.529, 18.532], [2.332, 2.468, 20.637], [7.51, 7.71, 17.212], [1.217, 7.72, 20.913], [9.054, 9.474, 22.016], [7.533, 0.542, 16.967], [7.577, 5.975, 20.636], [1.043, 4.823, 14.652], [5.029, 8.788, 14.061], [7.908, 7.724, 22.45], [6.462, 4.225, 20.934], [10.303, 9.474, 20.428], [0.838, 2.399, 16.643], [3.58, 0.706, 15.886], [8.806, 9.413, 16.689], [3.15, 3.283, 15.278], [8.392, 2.515, 16.769], [1.753, 2.578, 13.798], [3.16, 2.912, 17.845], [7.436, 3.007, 10.316], [3.551, 1.281, 13.455], [5.183, 3.723, 13.63], [8.595, 5.912, 16.924], [2.972, 9.639, 14.6], [4.602, 6.657, 15.196]]}, "notes_on_the_results": {"known_limit": "Where our DFT code holds a lanthanide's 4f shell in the core, it uses pslibrary's PAW files with an added f projector. That projector was set by agreement with VASP, so a repeat in VASP isn't wholly independent. "}, "run_times": ["melt and quench of 2 cells with the learned potential PET-MAD, 64 runs (154 atoms): 1,922 to 4,210 s each on 4 vCPUs (AMD EPYC, Intel Xeon).", "r²SCAN relaxation in VASP, 128 runs (154 atoms): 624 to 10,352 s each on 16 vCPUs (AMD EPYC, Intel Xeon).", "HSE06 single point in VASP, 4 runs (154 atoms): 999 to 1,909 s each on 16 vCPUs (AMD EPYC, Intel Xeon)."]}